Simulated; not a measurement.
{"formula": "LiCl", "space_group": "Fm-3m", "property": "relaxed structure and ground state", "method": {"name": "rVV10", "program": "VASP 6.6.1", "in_general": "The crystal is relaxed with density functional theory in VASP, a plane-wave PAW code, using rVV10, a nonlocal van der Waals functional, with spin. DFT starts from a learned potential's guess (PET-MAD or PET-OMat) where that lies near the starting structure, and from the starting structure too where the guess goes far. A few collinear magnetic orders are tried wherever a moment survives, and the relaxation keeps the starting symmetry unless such an order lowers it. All this is at 0 K, for perfectly ordered crystals, without zero-point energy, spin–orbit coupling or a Hubbard U. VASP gives the energies, forces and stresses, and our own optimiser moves the atoms and the cell, with the stress corrected for the finite cutoff."}, "structure": {"cell": {"a": 5.109}, "sites": [["Li", "4a", 0, 0, 0], ["Cl", "4b", 0.5, 0.5, 0.5]], "relaxed_in": "rVV10", "starting_structure": "a measured one from the Crystallography Open Database", "before_relaxation": {"space_group": "Fm-3m", "cell": {"a": 5.143}, "sites": [["Li", "4a", 0, 0, 0], ["Cl", "4b", 0.5, 0.5, 0.5]]}}, "values": {"volume_Å3_per_atom": 16.67, "density_g_per_cm3": 2.11, "formation_energy_eV_per_atom": -2.037, "band_gap_eV": 6.22, "least_direct_gap_eV": 6.22, "magnetic_order": "none"}, "measured": ["Measured at an unlisted temperature: a = 5.143 Å (Physikalische Zeitschrift 24, 209, 1923; COD 1010326). Cells that old were often given in kX units, and so may be 0.2% too short. The relaxed volume is 2.0% smaller."], "notes_on_the_results": {"notes": ["Relaxed LiCl: space group Fm-3m, 2 atoms in the primitive cell, 16.67 Å³ per atom, 2.11 g/cm³", "Neighbours: Li has 6 Cl at 2.55 Å [LiCl₆ octahedron]. Cl has 6 Li at 2.55 Å. The shortest Li–Li distance is 3.61 Å.", "Formation energy: −2.037 eV per atom, from bcc Li (space group Im-3m) and Cl₂ molecules.", "Magnetism: no moments survive from a start with parallel spins.", "Band gap (rVV10): 6.22 eV, direct, at Γ. The valence bands are as high at a point near k = (0.17, 0.17, 0), to within 0.01 eV. Here k is in the reciprocal axes of the conventional cell."]}, "run_times": {"this_calculation": ["VASP, rVV10 single point, 2 runs (2 atoms): 6 s (8×8×8 k-mesh) and 7 s (5×5×5 k-mesh, spin-polarised, light settings) on 16 vCPUs (AMD EPYC).", "The learned potential PET-OMat, finite-difference Hessian to precondition DFT's relaxation (2 atoms): 10 s on 4 vCPUs (AMD EPYC).", "VASP, rVV10 relaxation (2 atoms, 5×5×5 k-mesh, 4 steps): 15 s on 16 vCPUs (AMD EPYC).", "VASP, rVV10 single point with band energies (2 atoms, 7×7×7 k-mesh, bands at 81 k-points): 13 s on 16 vCPUs (AMD EPYC).", "Together these used 12 vCPU-minutes."]}}